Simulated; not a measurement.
{"formula": "Mo2B", "space_group": "I4/mcm", "property": "vacancy", "of": {"defect": "Mo vacancy", "charge": 0}, "method": {"name": "r²SCAN supercell, relaxed in a fixed cell", "program": "dft", "known_error": "In 25 pure metals the vacancy's energy was 0.3 eV from the measured one on average and up to 1.1 eV off; no alloy or metallic compound was checked, and of magnetic compounds only two oxides, whose O vacancies were 0.3 and 0.9 eV too high."}, "notes": ["It is in a supercell of 96 atoms that repeats every 11.1 Å."], "caution": "Some of these results are doubtful; see the notes after them.", "structure": {"cell": {"a": 5.539, "c": 4.749}, "sites": [["Mo", "8h", 0.1695, 0.6695, 0], ["B", "4a", 0, 0, 0.25]], "relaxed_in": "r²SCAN", "starting_structure": "a measured one from the Crystallography Open Database"}, "values": {"formation_energy_with_its_atom_put_in_its_element_eV": 2.77, "the_same_with_no_atom_moved_eV": 3.1, "element_as": "bcc Mo (space group Im-3m)", "change_of_net_moment_muB": 0.0}, "ground_state": {"method": "r²SCAN", "program": "dft", "energy_above_hull_meV_per_atom": 24, "magnetic_order": "none"}, "notes_on_the_results": {"notes": ["Another defect let the crystal relax to a form that is 6 meV per atom lower, so the crystal may be unstable, though in a metal so small a gain may come from the sampling of k-points.", "Relaxing moves the nearest atoms: 4 B by 0.13 Å outwards on average; 3 Mo by 0.10 Å inwards on average.", "A learned potential (PET-OMat) finds the crystal itself ready to distort, which may be its own error, so DFT started from the undistorted crystal. Other minima weren't looked for, and one may be lower.", "The crystal lies above a mixture that has elemental Mo, so Mo's chemical potential in it may be above the element's, which would raise the energy by as much.", "The remaining notes are on the crystal's structure and ground state.", "Learned potentials relaxed some other structures of this formula and put them higher, and DFT didn't calculate them, so one may still be lower."]}, "run_times": {"this_property": ["The learned potential PET-OMat, relaxations of a supercell with a vacancy (95 atoms, 1 defect position): 55 s on 16 vCPUs (AMD EPYC).", "r²SCAN relaxation in a fixed cell, 2 runs (16 k-points): 75 s (96 atoms, 5 steps) and 97 s (95 atoms, 7 steps) on 16 vCPUs (AMD EPYC).", "r²SCAN single point, 5 runs: from 22 s (6 atoms, 2,352 k-points) to 4.3 min (95 atoms, 147 k-points) on 16 vCPUs (AMD EPYC), summing to 9.1 min.", "r²SCAN single point (6 atoms, 256 k-points): 5 s on 4 vCPUs (AMD EPYC).", "Together these used 3.4 vCPU-hours.", "Its runs, timed or not, include those on the perfect crystal, but not any shared ones behind its element's energy."]}}